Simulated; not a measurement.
{"formula": "YMgPd5Si2", "space_group": "P4/mmm", "property": "orbital make-up of the electronic states", "method": {"name": "r²SCAN, with Löwdin's projections of the states", "program": "our DFT code", "known_error": "In our tests on 61 crystals, our DFT code and VASP agreed within 0.05 eV on a centre and 1 point on a share nine times in ten, but another choice of orbitals often changes a share by 10 to 60% of itself, and typically moves a centre by 0.1 eV, or by 0.3 for an early metal's d and 0.7 for a metal's p."}, "notes": ["Our DFT code projects the states on free atoms' orbitals, made orthogonal by Löwdin's method, and our own script averages over energy, so counts and shares are approximate.", "A shell's centre is the mean energy of the middle 80% of its filled states, over all its element's atoms, and its marks are the means around their 10% and 90% points. Its count includes its share of the bonds, so a formally empty shell has one too.", "Energies are from the Fermi level, and states are counted down to −12 eV, or −17 for Y 4d and Si 3p. A shell may have gaps between its marks, so its centre is a mean and needn't be a level. Weight in a distant band can pull a mark far out, and the centre too.", "Densities of states are of both spins, and are converged to about 5%, except beside narrow peaks and in dips. Those at the Fermi level are averaged over about 0.1 eV, so beside a steep edge they take in its tail.", "The rest of the states lies in shells that aren't named, such as most elements' outer s, or in no orbital, as between the atoms. Most metals' empty p shells aren't projected on, so their neighbours' counts and shares take in part of that weight.", "The d shell of Y is wide enough to take in part of the neighbours' states, so its weight in the filled states and at the Fermi level can be too high."], "structure": {"cell": {"a": 4.108, "c": 8.853}, "sites": [["Y", "1a", 0, 0, 0], ["Mg", "1b", 0, 0, 0.5], ["Pd", "1c", 0.5, 0.5, 0], ["Pd", "4i", 0, 0.5, 0.2383], ["Si", "2h", 0.5, 0.5, 0.3709]], "relaxed_in": "r²SCAN", "starting_structure": "a calculated one from the Alexandria database"}, "values": {"filled_shells": {"Y 4d": {"electrons_per_atom": 2.0, "centre_eV": -3.1, "lower_mark_eV": -5.1, "upper_mark_eV": -0.8}, "Pd 4d": {"electrons_per_atom": 9.3, "centre_eV": -3.63, "lower_mark_eV": -5.3, "upper_mark_eV": -2.1}, "Si 3p": {"electrons_per_atom": 3.1, "centre_eV": -4.09, "lower_mark_eV": -7.0, "upper_mark_eV": -0.8}}, "states_at_the_fermi_level_per_eV_per_atom": 0.18, "mean_states_per_eV_per_atom_in_ranges_from_the_fermi_level": {"−1.5 to 0 eV": 0.31, "−0.3 to 0 eV": 0.24, "0 to 0.3 eV": 0.17, "0 to 1.5 eV": 0.31}, "shares_at_the_fermi_level_percent": {"Si 3p": 36, "Pd 4d": 27, "Y 4d": 8, "the rest": 28}, "states_at_the_fermi_level_per_eV_per_atom_of_its_element": {"Y 4d": 0.13, "Pd 4d": 0.09, "Si 3p": 0.3}}, "ground_state": {"method": "r²SCAN", "program": "our DFT code", "energy_above_hull_meV_per_atom": 89, "magnetic_order": "none"}, "notes_on_the_results": {"notes": ["Within 1.5 eV of the Fermi level the density of states, per eV and atom and averaged over about 0.1 eV, is highest (0.47) at +1.10 eV. Within 1.5 eV of the Fermi level it is lowest (0.17) at +0.10 eV."]}, "run_times": {"this_property": ["Our DFT code, r²SCAN single point with density of states (9 atoms, 324 k-points, 2,048-point k-mesh for the density of states): 11 s on 16 vCPUs (AMD EPYC)."]}}